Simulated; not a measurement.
{"formula": "ZrRu3Ga2", "space_group": "P4/mmm", "property": "electric field gradients and quadrupole couplings", "method": {"name": "r²SCAN", "program": "dft", "known_error": "In our tests on 74 crystals, 83 quadrupole couplings of various elements lay typically 10% from the measured ones, and within 25% four times in five, though small ones can be far off."}, "notes": ["The gradients are for atoms at rest. Vzz is the tensor's principal value of largest size. A coupling is the size of eQVzz/h, for the isotope's tabulated quadrupole moment Q (Stone, IAEA, INDC(NDS)-0833, 2021). A site's number counts its element's sites in the structure's order."], "caution": "Some of these results are doubtful; see the notes after them.", "values": {"sites": {"Zr": {"Vzz_1e21_V_per_m2": 0.25, "asymmetry": 0.0, "isotope": "91Zr", "quadrupole_coupling_size_MHz": 1.07, "highest_NQR_line_MHz": 0.322}, "Ru1": {"Vzz_1e21_V_per_m2": -3.37, "asymmetry": 0.0, "isotope": "101Ru", "quadrupole_coupling_size_MHz": 37.5, "highest_NQR_line_MHz": 11.3}, "Ru2": {"Vzz_1e21_V_per_m2": -1.64, "asymmetry": 0.0, "isotope": "101Ru", "quadrupole_coupling_size_MHz": 18.2, "highest_NQR_line_MHz": 5.46}, "Ga": {"Vzz_1e21_V_per_m2": -1.73, "asymmetry": 0.0, "Vzz_axis": "along c (towards a neighbouring Ga)", "isotope": "69Ga", "quadrupole_coupling_size_MHz": 7.14, "highest_NQR_line_MHz": 3.57}}}, "structure": {"cell": {"a": 3.135, "c": 9.025}, "sites": [["Zr", "1a", 0, 0, 0], ["Ru", "1d", 0.5, 0.5, 0.5], ["Ru", "2h", 0.5, 0.5, 0.1811], ["Ga", "2g", 0, 0, 0.341]], "relaxed_in": "r²SCAN", "starting_structure": "a calculated one from the Alexandria database"}, "ground_state": {"method": "r²SCAN", "program": "dft", "energy_above_hull_meV_per_atom": 78, "magnetic_order": "none"}, "notes_on_the_results": {"notes": ["By Löwdin's projections, Ga's p orbital along the axis of Vzz holds 0.78 electrons, and the two across it 0.72 each on average. These counts move charge from anions to cations, so they compare only between sites with like neighbours, and to about 0.03 electron. In our tests an imbalance of under 0.2 electron followed the gradient poorly.", "At Zr, Ru1 and Ru2, a coarser mesh of k-points may change the gradient by up to a quarter, or by 0.04 × 10²¹ V/m² where it is small.", "The remaining notes are on the crystal's structure and ground state.", "The crystal lies 78 meV per atom above another structure of this formula, one built by analogy with a form of HfRu₃Ga₂, in space group P-3m1."]}, "run_times": {"this_property": ["r²SCAN single point with electric field gradients (6 atoms, 4,332 k-points): 17 s on 16 vCPUs (Intel Xeon).", "r²SCAN single point with electric field gradients (6 atoms, 1,960 k-points): 20 s on 4 vCPUs (Intel Xeon).", "r²SCAN single point (6 atoms, 968 k-points): 23 s on 4 vCPUs (Intel Xeon).", "Together these used 7.4 vCPU-minutes."]}}